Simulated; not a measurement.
{"formula": "Hf2NiCu3", "space_group": "P4mm", "property": "electric field gradients and quadrupole couplings", "method": {"name": "r²SCAN", "program": "our DFT code", "known_error": "In our tests on 74 crystals, none a known magnet or with a U, 83 quadrupole couplings lay typically 10% from the measured ones, but small ones can be far off, and in four salts with nearly degenerate d orbitals Fe's Mössbauer splittings were mostly 1.6 to 3 times too large."}, "notes": ["The gradients are for atoms at rest. Vzz is the tensor's principal value of largest size. A coupling is the size of eQVzz/h, for the isotope's tabulated quadrupole moment Q (Stone, IAEA, INDC(NDS)-0833, 2021). A site's number counts its element's sites in the structure's order.", "Spin–orbit coupling is left out, which can move the gradients at and beside Hf. In our tests it moved some heavy elements' by next to nothing, and Bi's in Bi₂Se₃ by over half.", "The gradient at Ni is less sure than the known error says. In our repeats of gradients over 0.3 × 10²¹ V/m² that passed our other checks, our DFT code's and VASP's sizes differed by over a quarter at 17 of 48 sites of Ni and 12 of 44 of Ir, against 4% of all others.", "The gradients are those of the magnetic state, whose order, uneven filling of the orbitals or slight distortion can give a site a gradient or an asymmetry that the structure's symmetry forbids. Where it makes a site's atoms differ, the largest is given. An NQR line leaves out the hyperfine field of that order, which would split it."], "caution": "Some of these results are doubtful; see the notes after them.", "values": {"sites": {"Hf1": {"Vzz_1e21_V_per_m2": 4.0, "asymmetry": 0.0, "isotope": "177Hf", "quadrupole_coupling_size_MHz": 326, "highest_NQR_line_MHz": 69.9}, "Hf2": {"Vzz_1e21_V_per_m2": 7.13, "asymmetry": 0.0, "isotope": "177Hf", "quadrupole_coupling_size_MHz": 581, "highest_NQR_line_MHz": 125}, "Ni": {"Vzz_1e21_V_per_m2": -1.36, "asymmetry": 0.0, "isotope": "61Ni", "quadrupole_coupling_size_MHz": 5.34, "highest_NQR_line_MHz": 2.67}, "Cu1": {"Vzz_1e21_V_per_m2": -0.35, "asymmetry": 0.0, "Vzz_axis": "along c (along its bonds to Hf and Ni)", "isotope": "63Cu", "quadrupole_coupling_size_MHz": 1.84, "highest_NQR_line_MHz": 0.922}, "Cu2": {"Vzz_1e21_V_per_m2": 1.1, "asymmetry": 0.0, "Vzz_axis": "along c (along its bonds to Cu and Hf)", "isotope": "63Cu", "quadrupole_coupling_size_MHz": 5.83, "highest_NQR_line_MHz": 2.92}, "Cu3": {"Vzz_1e21_V_per_m2": 1.4, "asymmetry": 0.0, "Vzz_axis": "along c (along its bonds to Cu and Hf)", "isotope": "63Cu", "quadrupole_coupling_size_MHz": 7.47, "highest_NQR_line_MHz": 3.73}}}, "structure": {"cell": {"a": 3.269, "c": 8.199}, "sites": [["Hf", "1a", 0, 0, 0], ["Hf", "1b", 0.5, 0.5, 0.4884], ["Ni", "1a", 0, 0, 0.3285], ["Cu", "1a", 0, 0, 0.6702], ["Cu", "1b", 0.5, 0.5, 0.17], ["Cu", "1b", 0.5, 0.5, 0.82]], "relaxed_in": "r²SCAN", "starting_structure": "a guess, made by putting other elements into a known structure and scaling its cell"}, "ground_state": {"method": "r²SCAN", "program": "our DFT code", "energy_above_hull_meV_per_atom": 44, "magnetic_order": "ferromagnetic", "kind_of_order_is_decided_in_this_method": false}, "notes_on_the_results": {"notes": ["At Cu1, a coarser mesh of k-points changes the gradient by 5%.", "By Löwdin's projections, Cu1's d orbitals hold 9.66 electrons, and dxy + dx²−y² − (dxz + dyz)/2 − dz² is +0.03, with z along the axis of Vzz; Cu2's d orbitals hold 9.64 electrons, and dxy + dx²−y² − (dxz + dyz)/2 − dz² is +0.04, with z along the axis of Vzz; Cu3's d orbitals hold 9.66 electrons, and dxy + dx²−y² − (dxz + dyz)/2 − dz² is +0.04, with z along the axis of Vzz. These counts move charge from anions to cations, so they compare only between sites with like neighbours, and to about 0.03 electron. A positive imbalance makes Vzz more positive, but uneven p orbitals, which aren't counted, often outweigh it.", "At Hf1, Hf2 and Ni, a coarser mesh of k-points may change the gradient by up to a quarter, or by 0.04 × 10²¹ V/m² where it is small.", "The remaining notes are on the crystal's structure and ground state.", "The magnetic order is undecided, since a rougher run with opposed spins, which are slight within the atomic spheres, ended near or below parallel spins and wasn't followed up. DFT often gives a metal weak moments that the real one lacks, so this one's may not be real."]}, "run_times": {"this_property": ["Our DFT code, r²SCAN single point with electric field gradients, 2 runs (6 atoms, spin-polarised): 45 s (2,250 k-points) and 96 s (4,536 k-points) on 16 vCPUs (AMD EPYC).", "Our DFT code, r²SCAN single point (6 atoms, 968 k-points, spin-polarised): 1.8 min on 4 vCPUs (AMD EPYC).", "Together these used 45 vCPU-minutes."]}}